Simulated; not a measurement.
{"formula": "Cr2Zn2Al7", "space_group": "C2/m", "property": "electric field gradients and quadrupole couplings", "method": {"name": "r²SCAN", "program": "dft", "known_error": "In our tests on 74 crystals, none a known magnet or with a U, 83 quadrupole couplings lay typically 10% from the measured ones, but small ones can be far off, and in four salts with nearly degenerate d orbitals Fe's Mössbauer splittings were mostly 1.6 to 3 times too large."}, "notes": ["The gradients are for atoms at rest. Vzz is the tensor's principal value of largest size. A coupling is the size of eQVzz/h, for the isotope's tabulated quadrupole moment Q (Stone, IAEA, INDC(NDS)-0833, 2021). A site's number counts its element's sites in the structure's order.", "The gradients are those of the magnetic state, whose order, uneven filling of the orbitals or slight distortion can give a site a gradient or an asymmetry that the structure's symmetry forbids. Where it makes a site's atoms differ, the largest is given. An NQR line leaves out the hyperfine field of that order, which would split it.", "The remaining notes are on the crystal's structure and ground state.", "r²SCAN puts the magnetic metals Cr, Fe and Co too low in energy beside many of their compounds, so one that has been made can seem unstable, most of all where that element is among its competing phases.", "r²SCAN can give a metal moments that are too large, or that the real one lacks, and can choose the wrong order."], "caution": "Some of these results are doubtful; see the notes after them.", "structure": {"cell": {"a": 6.572, "b": 8.056, "c": 6.532, "beta": 107.51}, "sites": [["Cr", "4i", 0.3924, 0, 0.6732], ["Zn", "4g", 0, 0.284, 0], ["Al", "2c", 0, 0, 0.5], ["Al", "4i", 0.1947, 0, 0.9608], ["Al", "8j", 0.2011, 0.3037, 0.6685]], "relaxed_in": "r²SCAN", "starting_structure": "a calculated one from the Alexandria database"}, "values": {"sites": {"Cr": {"Vzz_1e21_V_per_m2": 1.73, "asymmetry": 0.35, "isotope": "53Cr", "quadrupole_coupling_size_MHz": 6.29, "highest_NQR_line_MHz": 3.21}, "Zn": {"Vzz_1e21_V_per_m2": 5.27, "asymmetry": 0.35, "isotope": "67Zn", "quadrupole_coupling_size_MHz": 15.6, "highest_NQR_line_MHz": 4.56}, "Al1": {"Vzz_1e21_V_per_m2": -4.51, "asymmetry": 0.1, "Vzz_axis": "towards a neighbouring Cr", "isotope": "27Al", "quadrupole_coupling_size_MHz": 16.0, "highest_NQR_line_MHz": 4.79}, "Al2": {"Vzz_1e21_V_per_m2": -1.74, "asymmetry": 0.29, "Vzz_axis": "towards a neighbouring Cr", "isotope": "27Al", "quadrupole_coupling_size_MHz": 6.18, "highest_NQR_line_MHz": 1.82}, "Al3": {"Vzz_1e21_V_per_m2": 2.91, "asymmetry": 0.77, "Vzz_axis": "at 69° to its shortest bond (to Zn)", "isotope": "27Al", "quadrupole_coupling_size_MHz": 10.3, "highest_NQR_line_MHz": 2.83}}}, "ground_state": {"method": "r²SCAN", "program": "dft", "energy_above_hull_meV_per_atom": 66, "magnetic_order": "antiferromagnetic"}, "notes_on_the_results": {"notes": ["By Löwdin's projections, Al1's p orbital along the axis of Vzz holds 0.85 electrons, and the two across it 0.62 each on average; Al2's p orbital along the axis of Vzz holds 0.84 electrons, and the two across it 0.83 each on average; Al3's p orbital along the axis of Vzz holds 0.64 electrons, and the two across it 0.84 each on average. These counts move charge from anions to cations, so they compare only between sites with like neighbours, and to about 0.03 electron. In our tests such counts followed large changes of a gradient, but not always those of about 10%.", "At Cr and Zn, a coarser mesh of k-points may change the gradient by up to a quarter, or by 0.04 × 10²¹ V/m² where it is small."]}, "run_times": {"this_property": ["r²SCAN single point with electric field gradients, 2 runs (22 atoms, spin-polarised): 35 s (280 k-points) and 64 s (560 k-points) on 16 vCPUs (AMD EPYC).", "r²SCAN single point (22 atoms, 264 k-points, spin-polarised): 45 s on 16 vCPUs (AMD EPYC).", "Together these used 38 vCPU-minutes."]}}